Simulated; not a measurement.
{"series": "Core levels after a step on GaN(0001), with OH on three in four of the top Ga atoms and H₂O on the rest: MMe₃ binds at O–H and loses Me as CH₄", "what_changes": "the central atom M", "about": "These values are gathered from the members' own records, and the series may have further members that aren't given here. A pair of members is compared in the methods that have both. The methods disagree on it if two put it in opposite orders, each by more than any stated margin, and it's otherwise too close to tell if one is within that margin. Signs are counted likewise. A percentage is null where the mean size is within the margin. Agreement between methods doesn't show that they're right.", "quantities": [{"quantity": "C 1s binding energy from the clean face's vacuum level, in eV", "methods_and_checks": ["Plane-wave PAW DFT in VASP 6.6.1, as the difference of total energies with and without a core hole, corrected on a surface for the hole's periodic images. Each functional takes the same structure, which r²SCAN+rVV10 in our DFT code relaxed, mostly from a learned potential's proposal. Each element's binding energies are tied to one measured line, so the functionals' agreement on their size shows little, and it's their changes between members that test them. The runs have a frozen core, and on our test molecules r²SCAN's 2p shifts of Al, Si, P and S were on average 6 to 7% larger than all-electron PySCF's, by up to 0.6 eV, and some metals' were off by as large a share or more. A small shift whose initial- and final-state parts nearly cancel can be off by a larger one. A member with unlike atoms of an element gives the sort that its note names. Unless the quantity names an element, that atom can be of another element from one member to the next, as the one that binds comes first. Outside metals each face has its own zero, its vacuum level, so a change of binding energy between faces includes that of their potentials, and spectra wouldn't show it as it stands. Members can differ in their site and coverage, and their own records have the known errors."], "members": [{"member": "Al (monomer)", "note": "1s of C in C2H6Al, bonded to 3 H and Al; its own record has a doubt; its sort is unchecked against measurements", "r²SCAN": 287.89, "HSE06": 287.95, "PBEsol": 287.98}, {"member": "In", "note": "1s of C in C2H6In, bonded to 3 H and In; its own record has a doubt; its sort is unchecked against measurements", "r²SCAN": 288.57, "HSE06": 288.64, "PBEsol": 288.66}], "agreement": {"margin": 0.1, "all methods": {"on_each_member's_sign": {"agree": 2, "disagree": 0}, "on_each_pair's_order": {"agree": 1, "disagree": 0}}, "HSE06 against r²SCAN": {"on_each_member's_sign": {"agree": 2, "disagree": 0}, "on_each_pair's_order": {"agree": 1, "disagree": 0}, "mean_difference": 0.065, "mean_absolute_difference_as_percent_of_the_mean_size": 0.0, "mean_absolute_difference_in_changes_between_members_as_percent_of_their_mean_size": 1.5}, "PBEsol against r²SCAN": {"on_each_member's_sign": {"agree": 2, "disagree": 0}, "on_each_pair's_order": {"agree": 1, "disagree": 0}, "mean_difference": 0.09, "mean_absolute_difference_as_percent_of_the_mean_size": 0.0, "mean_absolute_difference_in_changes_between_members_as_percent_of_their_mean_size": 0.0}}}]}